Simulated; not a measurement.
{"formula": "CH2O2·HF", "space_group": "Pnma", "property": "effective masses", "method": {"name": "r²SCAN+rVV10 without spin–orbit coupling or phonons, as the bare bands' conductivity masses, averaged over each edge's carriers at 300 K", "program": "The DFT code and BoltzTraP2 26.3.1"}, "notes": ["A carrier's mass is the harmonic mean over directions.", "The distance to the next band is the least at one k-point, among the states within 0.1 eV of the edge.", "Coordinates of k are in the reciprocal axes of the conventional cell.", "The remaining notes are on the crystal's structure and ground state.", "In a crystal of molecules, the gap in r²SCAN+rVV10 was typically 35 to 45% narrower than by G₀W₀ in our tests."], "caution": "Some of these results are doubtful; see the notes after them.", "structure": {"cell": {"a": 6.465, "b": 5.335, "c": 7.166}, "sites": [["C", "4c", 0.2446, 0.25, 0.1224], ["H", "4c", 0.0913, 0.25, 0.0586], ["H", "4c", 0.1194, 0.25, 0.365], ["H", "4c", 0.3868, 0.25, 0.8145], ["O", "4c", 0.2593, 0.25, 0.3022], ["O", "4c", 0.4038, 0.25, 0.0264], ["F", "4c", 0.3796, 0.25, 0.6791]], "relaxed_in": "r²SCAN+rVV10", "starting_structure": "a measured one from the Crystallography Open Database"}, "values": {"electron_mass_mₑ": 6.7, "electron_masses_by_direction_mₑ": {"along a": 4.1, "along b": 9.1, "along c": 11}, "electron_density_of_states_mass_mₑ": 9.4, "effective_density_of_conduction_states_at_300_K_per_cm3": 7.3e+20, "conduction_bottom_at": "near k = (0, 0.17, 0)", "distance_to_the_next_conduction_band_eV": 0.0, "hole_mass_mₑ": 3.8, "hole_masses_by_direction_mₑ": {"along a": 1.9, "along c": 3.9, "along b": 38}, "hole_density_of_states_mass_mₑ": 9.3, "effective_density_of_valence_states_at_300_K_per_cm3": 7.1e+20, "valence_top_at": "near k = (0.4, 0, 0)", "distance_to_the_next_valence_band_eV": 0.0}, "ground_state": {"method": "r²SCAN+rVV10", "program": "dft", "energy_above_hull_meV_per_atom": 111, "magnetic_order": "none"}, "notes_on_the_results": {"notes": ["HSE06 puts the conduction bottom at Γ, so the electrons' masses may differ from these.", "The remaining notes are on the crystal's structure and ground state.", "Its volume ends 9% smaller than in the measured structure from which it began. The calculation leaves out thermal and zero-point expansion."], "on_the_method": {"known_error": "We have no test on crystals of molecules or on bands as narrow as its electrons' and holes', whose masses depend strongly on the functional, and whose real carriers often hop as small polarons."}}, "run_times": {"this_property": ["r²SCAN+rVV10 single point with band energies, 6 runs (28 atoms, 48 k-points): from 8 s (bands at 283 k-points) to 30 s (bands at 320 k-points) on 16 vCPUs, summing to 1.8 min.", "r²SCAN+rVV10 single point with band energies (28 atoms, 48 k-points, bands at 2 k-points): 9 s on 4 vCPUs (Intel Xeon).", "BoltzTraP2, band interpolation and Boltzmann transport (28 atoms, 8 bands, 678 irreducible k-points): 25 s on 4 vCPUs (AMD EPYC).", "Together these used 31 vCPU-minutes."]}}